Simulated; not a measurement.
{"material": "ZrZn on SiGe(001)", "family": "metallic compounds on silicon and germanium", "design": {"semiconductor": "SiGe", "face": "(001)", "contact": "ZrZn"}, "name": "ZrZn on SiGe(001)", "semiconductor": "SiGe", "semiconductor_face": "(001)", "contact": "ZrZn", "contact_structure": "relaxed from COD 1540230", "contact_space_group": "Pm-3m", "spin": "none, so any magnetic order is left out", "terminating_element": null, "segregated_element": null, "method": "Periodic cells of alternating semiconductor and contact, each with two interfaces and its own orientation of the contact, which takes the strain. The learned potential PET-MAD chose each cell's endings and arrangement. Our DFT code then relaxed all but the semiconductor's middle in r²SCAN (PAW, 480 eV). A barrier joins r²SCAN's Fermi level to the bulk's HSE06 band edges through the electrostatic potential in that middle, with spin–orbit coupling in the valence edge. It and the interface energy are means of the cell's two interfaces. The interface energy is against the bulk semiconductor and the strained contact, whose strain energy is the learned potential's, at the chemical potentials given, which are in the middle of any range that is left free, and against the pure element for any added atoms. That with no reservoir has each cell at the potentials that favour it least, of those that the two crystals allow. A relaxation has settled once its forces are under 0.12 eV/Å and the next step promises under 0.03 eV, or once they are under 0.35 eV/Å and two steps have gained under 0.03 eV.", "check_against_measurements": {"summary": "This method failed its comparison with measurements on such contacts. Against published barriers of 12 compound contacts on Si and Ge, half of them sputtered nitrides and most with one reading, it was 0.30 eV off (root mean square). The difference between two contacts was 0.36 eV off, which is worse than the 0.26 eV of predicting none, and had the right sign in only 7 of 18 pairs that differ by 0.2 eV or more. Three of the nitrides, including the worst miss, had an amorphous layer at the interface, which the calculation lacks, but it fails without them too. SiGe and interface energies are unchecked. So these values are this method's, and aren't known to be a real contact's.", "properties": {}}, "notes": ["every interface is clean and at 0 K; the search lets the outer 3 to 4 Å of each crystal mix, which for a reactive metal can take up most or all of the contact, as that may be only 11 Å thick", "the search is short and can miss the lowest arrangement, and the barriers have no image lowering or band bending", "the k-mesh is shifted to leave out the zone's centre, so states at a band's very edge aren't sampled; a negative barrier means that the Fermi level lies in the band, and its size is rough", "VASP supplied the band edges' small steps from the k-mesh to the true extrema, and the spin–orbit shift", "SiGe is an ordered crystal, which stands for the alloy with equal parts"], "caution": "Some of these results are doubtful; see the notes after them.", "electron_barrier_eV": 0.46, "hole_barrier_eV": 0.58, "hse06_band_gap_eV": 1.03, "interface_energy_J_per_m2": -0.02, "interface_energy_with_no_reservoir_J_per_m2": 0.23, "values_are": "means over the cells", "cells_without_a_result": 0, "barrier_standard_error_eV": 0.12, "barrier_standard_error_is": "from the difference between a cell's two interfaces", "chemical_potentials_against_the_elements_eV": {"Si": 0.01, "Ge": 0.01, "Zr": -0.33, "Zn": -0.33}, "cells": [{"contact_face": "(110)", "contact_strains_percent": [3.8, -5.2], "area_angstrom2": 76.9, "formula": "Ge40Si43Zn24Zr33", "electron_barrier_eV": 0.47, "hole_barrier_eV": 0.57, "interface_energy_J_per_m2": -0.24, "rough_electron_barriers_at_the_semiconductors_upper_and_lower_faces_from_the_field_in_its_middle_eV": [0.79, 0.15], "depth_of_the_deepest_atom_whose_bonding_differs_from_the_bulks_angstrom": 4.2, "k_mesh": [6, 2, 1], "largest_force_eV_per_angstrom": 0.076, "relaxation_settled": true, "thickest_mixed_layer_angstrom": 3.5, "contact_atoms": 57, "contact_atoms_over_3.6_angstrom_from_the_semiconductors": 22, "structure_from_the_learned_potential": {"lattice_angstrom": [[3.921, 3.921, 0.0], [-11.762, 7.841, 0.0], [-6.483, 1.625, 35.894]], "species": ["Zn", "Zr", "Zn", "Zr", "Zr", "Zr", "Zr", "Zn", "Zn", "Zn", "Si", "Zn", "Si", "Si", "Ge", "Zr", "Zr", "Zr", "Zr", "Zr", "Ge", "Zn", "Ge", "Ge", "Ge", "Zr", "Zr", "Si", "Si", "Si", "Si", "Si", "Ge", "Ge", "Ge", "Ge", "Ge", "Si", "Si", "Si", "Si", "Si", "Ge", "Ge", "Ge", "Ge", "Ge", "Si", "Si", "Si", "Si", "Si", "Ge", "Ge", "Ge", "Ge", "Ge", "Si", "Si", "Si", "Si", "Si", "Ge", "Ge", "Ge", "Ge", "Ge", "Si", "Si", "Si", "Si", "Si", "Ge", "Ge", "Ge", "Ge", "Ge", "Si", "Si", "Si", "Si", "Si", "Ge", "Ge", "Ge", "Ge", "Ge", "Si", "Si", "Si", "Si", "Si", "Ge", "Ge", "Ge", "Ge", "Ge", "Zr", "Si", "Si", "Zr", "Zr", "Zr", "Si", "Zr", "Zn", "Zn", "Zr", "Si", "Si", "Zr", "Zn", "Zn", "Zn", "Zr", "Zn", "Zr", "Zr", "Zn", "Zr", "Zr", "Zn", "Zr", "Zn", "Zr", "Zn", "Zr", "Zn", "Zr", "Zn", "Zr", "Zn", "Zr", "Zn", "Zr", "Zn", "Zr", "Zn", "Zr", "Zn"], "cartesian_positions_angstrom": [[-4.877, 5.131, -14.877], [0.076, 5.599, -14.961], [1.496, 2.977, -14.818], [-0.698, 1.29, -14.897], [-9.56, 7.926, -14.766], [-5.907, 7.74, -14.747], [-2.687, 6.914, -14.729], [-7.8, 5.687, -14.492], [-7.707, 10.043, -14.538], [-2.095, 3.9, -14.476], [-4.203, 3.542, -13.136], [-0.148, 3.555, -13.024], [-7.732, 7.789, -12.78], [-11.621, 7.945, -12.64], [-3.988, 7.684, -12.466], [-9.615, 9.799, -12.138], [-5.835, 5.655, -12.079], [-5.848, 9.83, -12.078], [-2.21, 1.67, -12.038], [-2.03, 5.639, -11.886], [-3.954, 3.974, -10.767], [-0.054, 3.1, -10.625], [-7.725, 6.66, -10.222], [-7.812, 9.05, -10.2], [-0.076, 5.53, -9.881], [0.057, 0.133, -9.964], [-3.937, 7.823, -9.772], [1.866, 2.099, -9.246], [-5.618, 5.768, -9.218], [-5.847, 9.85, -9.072], [-1.808, 1.997, -9.077], [-2.286, 5.79, -9.03], [-9.831, 7.933, -7.654], [2.012, 3.939, -7.624], [-1.94, 7.801, -7.634], [-5.857, 7.802, -7.635], [-2.007, 3.896, -7.601], [0.018, -0.008, -6.216], [-3.907, 7.858, -6.232], [-7.841, 7.852, -6.294], [-0.003, 3.933, -6.272], [-3.934, 3.899, -6.222], [0.0, 1.96, -4.852], [-7.841, 5.881, -4.852], [-7.841, 9.802, -4.852], [0.0, 5.881, -4.852], [-3.921, 5.881, -4.852], [-5.881, 9.802, -3.465], [-1.96, 5.881, -3.465], [-5.881, 5.881, -3.465], [1.96, 1.96, -3.465], [-1.96, 1.96, -3.465], [-9.802, 7.841, -2.079], [-5.881, 3.921, -2.079], [-5.881, 7.841, -2.079], [1.96, 3.921, -2.079], [-1.96, 3.921, -2.079], [-3.921, 7.841, -0.693], [0.0, 3.921, -0.693], [-3.921, 3.921, -0.693], [-7.841, 7.841, -0.693], [0.0, 0.0, -0.693], [-7.841, 5.881, 0.693], [0.0, 5.881, 0.693], [-3.921, 5.881, 0.693], [-7.841, 9.802, 0.693], [0.0, 1.96, 0.693], [-1.96, 5.881, 2.079], [1.96, 1.96, 2.079], [-1.96, 1.96, 2.079], [-5.881, 5.881, 2.079], [-5.881, 9.802, 2.079], [-5.881, 3.921, 3.465], [1.96, 3.921, 3.465], [-1.96, 3.921, 3.465], [-5.881, 7.841, 3.465], [-9.802, 7.841, 3.465], [0.0, 3.921, 4.852], [-7.841, 7.841, 4.852], [0.0, 0.0, 4.852], [-3.921, 3.921, 4.852], [-3.921, 7.841, 4.852], [0.018, 5.891, 6.267], [-7.786, 9.795, 6.327], [-0.12, 1.974, 6.217], [-3.846, 5.851, 6.21], [-7.75, 5.885, 6.178], [-5.794, 5.855, 7.566], [1.825, 2.126, 7.572], [-1.945, 5.836, 7.656], [-1.992, 2.001, 7.737], [-5.378, 9.813, 7.963], [-2.163, 7.847, 8.933], [-10.182, 8.111, 9.087], [1.759, 3.971, 9.122], [-5.369, 7.638, 9.129], [-1.855, 3.957, 9.199], [-7.762, 9.743, 9.274], [-7.85, 6.989, 9.559], [-4.136, 3.661, 10.514], [0.005, 4.886, 11.249], [-3.122, 6.662, 11.2], [-0.788, 0.664, 11.43], [-7.956, 5.456, 11.533], [-9.573, 7.708, 11.701], [-2.066, 3.152, 11.707], [-5.468, 5.207, 11.709], [-6.247, 7.834, 11.722], [1.207, 2.471, 11.927], [-7.823, 9.916, 11.962], [-3.886, 3.899, 13.641], [1.462, 5.324, 13.872], [-1.898, 5.891, 13.765], [-4.708, 6.687, 13.857], [-0.514, 3.355, 14.027], [0.669, 0.765, 14.032], [-6.918, 4.95, 14.009], [-5.983, 9.715, 14.159], [-7.989, 7.799, 14.089], [2.684, 2.7, 14.278], [-3.179, 6.58, 16.25], [-5.078, 4.584, 16.199], [-0.108, 5.757, 16.285], [-2.214, 3.897, 16.206], [-6.325, 7.338, 16.269], [-4.412, 9.326, 16.457], [-9.589, 8.13, 16.412], [-7.532, 10.019, 16.594], [-0.912, 1.168, 16.456], [1.04, 3.09, 16.466], [-3.591, 4.272, 18.705], [-1.667, 6.277, 18.66], [-0.549, 3.527, 18.753], [1.41, 5.49, 18.852], [-6.645, 5.093, 18.627], [-4.716, 7.086, 18.563], [-5.854, 9.788, 18.853], [-7.9, 7.926, 18.624], [2.604, 2.811, 18.794], [0.783, 0.727, 18.831]]}, "structure_relaxed_in_r2scan": {"lattice_angstrom": [[3.921, 3.921, 0.0], [-11.762, 7.841, 0.0], [-6.532, 1.584, 35.816]], "species": ["Zn", "Zr", "Zn", "Zr", "Zr", "Zr", "Zr", "Zn", "Zn", "Zn", "Si", "Zn", "Si", "Si", "Ge", "Zr", "Zr", "Zr", "Zr", "Zr", "Ge", "Zn", "Ge", "Ge", "Ge", "Zr", "Zr", "Si", "Si", "Si", "Si", "Si", "Ge", "Ge", "Ge", "Ge", "Ge", "Si", "Si", "Si", "Si", "Si", "Ge", "Ge", "Ge", "Ge", "Ge", "Si", "Si", "Si", "Si", "Si", "Ge", "Ge", "Ge", "Ge", "Ge", "Si", "Si", "Si", "Si", "Si", "Ge", "Ge", "Ge", "Ge", "Ge", "Si", "Si", "Si", "Si", "Si", "Ge", "Ge", "Ge", "Ge", "Ge", "Si", "Si", "Si", "Si", "Si", "Ge", "Ge", "Ge", "Ge", "Ge", "Si", "Si", "Si", "Si", "Si", "Ge", "Ge", "Ge", "Ge", "Ge", "Zr", "Si", "Si", "Zr", "Zr", "Zr", "Si", "Zr", "Zn", "Zn", "Zr", "Si", "Si", "Zr", "Zn", "Zn", "Zn", "Zr", "Zn", "Zr", "Zr", "Zn", "Zr", "Zr", "Zn", "Zr", "Zn", "Zr", "Zn", "Zr", "Zn", "Zr", "Zn", "Zr", "Zn", "Zr", "Zn", "Zr", "Zn", "Zr", "Zn", "Zr", "Zn"], "cartesian_positions_angstrom": [[-4.932, 5.152, -14.82], [0.09, 5.534, -14.887], [1.589, 3.022, -14.676], [-0.661, 1.405, -14.877], [-9.583, 7.921, -14.72], [-5.896, 7.764, -14.681], [-2.681, 6.885, -14.672], [-7.78, 5.697, -14.403], [-7.731, 10.024, -14.447], [-2.102, 3.884, -14.326], [-4.227, 3.564, -13.128], [-0.126, 3.573, -12.914], [-7.751, 7.756, -12.738], [-11.697, 7.88, -12.635], [-3.998, 7.689, -12.416], [-9.684, 9.72, -12.052], [-5.823, 5.642, -12.041], [-5.883, 9.83, -11.996], [-2.178, 1.689, -12.04], [-2.005, 5.643, -11.861], [-3.932, 3.948, -10.748], [-0.058, 3.064, -10.541], [-7.689, 6.627, -10.196], [-7.822, 9.026, -10.162], [-0.077, 5.499, -9.867], [0.063, 0.113, -9.921], [-3.974, 7.811, -9.636], [1.866, 2.12, -9.245], [-5.487, 5.626, -9.287], [-5.856, 9.876, -9.078], [-1.83, 1.989, -9.047], [-2.33, 5.755, -9.046], [-9.827, 7.952, -7.652], [2.005, 3.935, -7.608], [-1.926, 7.764, -7.631], [-5.893, 7.806, -7.659], [-2.002, 3.893, -7.597], [0.019, -0.006, -6.214], [-3.92, 7.86, -6.25], [-7.847, 7.85, -6.276], [-0.006, 3.93, -6.254], [-3.927, 3.897, -6.208], [0.0, 1.96, -4.852], [-7.841, 5.881, -4.852], [-7.841, 9.802, -4.852], [0.0, 5.881, -4.852], [-3.921, 5.881, -4.852], [-5.881, 9.802, -3.465], [-1.96, 5.881, -3.465], [-5.881, 5.881, -3.465], [1.96, 1.96, -3.465], [-1.96, 1.96, -3.465], [-9.802, 7.841, -2.079], [-5.881, 3.921, -2.079], [-5.881, 7.841, -2.079], [1.96, 3.921, -2.079], [-1.96, 3.921, -2.079], [-3.921, 7.841, -0.693], [0.0, 3.921, -0.693], [-3.921, 3.921, -0.693], [-7.841, 7.841, -0.693], [0.0, 0.0, -0.693], [-7.841, 5.881, 0.693], [0.0, 5.881, 0.693], [-3.921, 5.881, 0.693], [-7.841, 9.802, 0.693], [0.0, 1.96, 0.693], [-1.96, 5.881, 2.079], [1.96, 1.96, 2.079], [-1.96, 1.96, 2.079], [-5.881, 5.881, 2.079], [-5.881, 9.802, 2.079], [-5.881, 3.921, 3.465], [1.96, 3.921, 3.465], [-1.96, 3.921, 3.465], [-5.881, 7.841, 3.465], [-9.802, 7.841, 3.465], [0.0, 3.921, 4.852], [-7.841, 7.841, 4.852], [0.0, 0.0, 4.852], [-3.921, 3.921, 4.852], [-3.921, 7.841, 4.852], [0.042, 5.891, 6.248], [-7.743, 9.793, 6.315], [-0.087, 1.974, 6.214], [-3.874, 5.853, 6.223], [-7.762, 5.886, 6.184], [-5.821, 5.869, 7.612], [1.87, 2.129, 7.554], [-1.928, 5.808, 7.625], [-1.967, 1.997, 7.719], [-5.421, 9.817, 7.95], [-2.17, 7.8, 8.901], [-10.172, 8.109, 9.07], [1.714, 3.979, 9.104], [-5.333, 7.657, 9.196], [-1.841, 3.94, 9.226], [-7.77, 9.746, 9.304], [-7.842, 6.991, 9.55], [-4.186, 3.68, 10.556], [0.096, 4.868, 11.223], [-3.107, 6.656, 11.192], [-0.679, 0.821, 11.281], [-8.002, 5.538, 11.476], [-9.609, 7.74, 11.692], [-2.114, 3.27, 11.744], [-5.538, 5.262, 11.656], [-6.248, 7.889, 11.788], [1.358, 2.596, 12.007], [-7.894, 9.977, 11.974], [-4.162, 3.728, 13.575], [1.474, 5.355, 13.845], [-2.106, 5.689, 13.748], [-4.727, 6.592, 13.808], [-0.525, 3.369, 14.009], [0.762, 0.898, 14.011], [-7.038, 4.932, 13.952], [-5.963, 9.77, 14.15], [-8.059, 7.924, 14.071], [2.798, 2.853, 14.335], [-3.177, 6.621, 16.215], [-5.085, 4.603, 16.17], [-0.126, 5.738, 16.299], [-2.292, 3.924, 16.128], [-6.364, 7.312, 16.163], [-4.48, 9.326, 16.51], [-9.65, 8.115, 16.399], [-7.535, 9.946, 16.66], [-0.915, 1.211, 16.514], [1.039, 3.106, 16.43], [-3.591, 4.303, 18.686], [-1.678, 6.312, 18.622], [-0.609, 3.506, 18.739], [1.342, 5.474, 18.844], [-6.654, 5.102, 18.64], [-4.751, 7.098, 18.488], [-5.881, 9.692, 18.919], [-7.932, 7.849, 18.562], [2.47, 2.744, 18.776], [0.727, 0.589, 18.832]]}}, {"contact_face": "(111)", "contact_strains_percent": [0.1, -3.7], "area_angstrom2": 92.2, "formula": "Ge54Si53Zn29Zr37", "electron_barrier_eV": 0.55, "hole_barrier_eV": 0.48, "interface_energy_J_per_m2": -0.06, "rough_electron_barriers_at_the_semiconductors_upper_and_lower_faces_from_the_field_in_its_middle_eV": [0.82, 0.29], "k_mesh": [4, 2, 1], "largest_force_eV_per_angstrom": 0.099, "relaxation_settled": true, "thickest_mixed_layer_angstrom": 2.7, "contact_atoms": 66, "contact_atoms_over_3.6_angstrom_from_the_semiconductors": 30, "structure_from_the_learned_potential": {"lattice_angstrom": [[-7.841, 0.0, 0.0], [-3.921, -11.762, 0.0], [-1.553, 3.44, 37.78]], "species": ["Zn", "Zn", "Zn", "Zn", "Zn", "Zr", "Zr", "Zr", "Zr", "Zr", "Zn", "Zn", "Zn", "Zn", "Zn", "Zr", "Zr", "Zr", "Zr", "Zr", "Si", "Si", "Si", "Si", "Si", "Zr", "Ge", "Ge", "Ge", "Ge", "Ge", "Ge", "Si", "Si", "Si", "Si", "Si", "Si", "Ge", "Ge", "Ge", "Ge", "Ge", "Ge", "Si", "Si", "Si", "Si", "Si", "Si", "Ge", "Ge", "Ge", "Ge", "Ge", "Ge", "Si", "Si", "Si", "Si", "Si", "Si", "Ge", "Ge", "Ge", "Ge", "Ge", "Ge", "Si", "Si", "Si", "Si", "Si", "Si", "Ge", "Ge", "Ge", "Ge", "Ge", "Ge", "Si", "Si", "Si", "Si", "Si", "Si", "Ge", "Ge", "Ge", "Ge", "Ge", "Ge", "Si", "Si", "Si", "Si", "Si", "Si", "Ge", "Ge", "Ge", "Ge", "Ge", "Ge", "Si", "Si", "Si", "Si", "Si", "Si", "Ge", "Ge", "Ge", "Ge", "Ge", "Ge", "Si", "Si", "Si", "Si", "Si", "Zr", "Zr", "Zr", "Zr", "Zr", "Ge", "Zr", "Ge", "Ge", "Ge", "Ge", "Si", "Zn", "Zn", "Zn", "Zn", "Zr", "Zr", "Ge", "Zr", "Zr", "Zr", "Zn", "Zn", "Zn", "Zn", "Zn", "Zr", "Zr", "Zr", "Zr", "Zr", "Zn", "Zn", "Zn", "Zn", "Zn", "Zr", "Zr", "Zr", "Zr", "Zr", "Zn", "Zn", "Zn", "Zn", "Zn", "Zr", "Zr", "Zr", "Zr", "Zr"], "cartesian_positions_angstrom": [[-6.897, -9.559, -15.882], [-6.987, -0.087, -16.02], [-6.86, -4.865, -15.791], [-2.905, -2.29, -15.8], [-3.019, -7.015, -15.755], [-4.168, -9.515, -15.171], [-8.028, -2.417, -15.051], [-8.215, -7.224, -14.844], [-4.515, -0.074, -14.866], [-4.204, -4.596, -14.78], [-1.655, -0.073, -14.516], [-9.308, -4.613, -13.976], [-5.394, -7.281, -14.036], [-9.62, -9.439, -13.686], [-5.624, -2.398, -13.631], [-6.76, -9.875, -13.054], [-2.672, -1.966, -12.917], [-6.718, -5.19, -12.802], [-7.385, -0.072, -12.758], [-2.927, -6.688, -12.684], [-4.175, -9.097, -12.5], [-7.899, -2.83, -12.398], [-4.69, -0.085, -12.127], [-8.282, -7.665, -12.083], [-4.259, -4.074, -12.063], [-5.848, -7.871, -10.766], [-7.904, -9.924, -10.527], [-7.989, -5.732, -10.485], [-4.024, -1.99, -10.514], [-3.822, -10.312, -10.408], [-4.006, -5.8, -10.35], [-7.884, -1.48, -10.376], [-2.028, -1.924, -9.096], [-5.868, -9.909, -9.044], [-5.921, -1.947, -9.06], [-9.754, -9.822, -9.04], [-5.994, -5.849, -8.992], [-2.017, -5.838, -9.016], [-1.962, -3.876, -7.66], [-9.788, -7.837, -7.673], [-5.842, -7.875, -7.632], [-5.917, -3.879, -7.62], [-5.84, -0.007, -7.631], [-1.994, -0.049, -7.596], [-7.83, -7.848, -6.268], [-7.869, -3.908, -6.234], [-3.883, -7.846, -6.248], [-3.922, -3.912, -6.258], [-3.928, -0.0, -6.21], [0.014, -0.003, -6.257], [-7.841, -5.881, -4.852], [-7.841, -1.96, -4.852], [-3.921, -5.881, -4.852], [-3.921, -1.96, -4.852], [-7.841, -9.802, -4.852], [-3.921, -9.802, -4.852], [-5.881, -9.802, -3.465], [-5.881, -5.881, -3.465], [-9.802, -9.802, -3.465], [-1.96, -5.881, -3.465], [-1.96, -1.96, -3.465], [-5.881, -1.96, -3.465], [-5.881, -7.841, -2.079], [-5.881, -3.921, -2.079], [-9.802, -7.841, -2.079], [-1.96, -3.921, -2.079], [-5.881, -11.762, -2.079], [-9.802, -11.762, -2.079], [-3.921, -11.762, -0.693], [-3.921, -7.841, -0.693], [-7.841, -11.762, -0.693], [-7.841, -7.841, -0.693], [-7.841, -3.921, -0.693], [-3.921, -3.921, -0.693], [-3.921, -9.802, 0.693], [-3.921, -5.881, 0.693], [-7.841, -9.802, 0.693], [-7.841, -5.881, 0.693], [-7.841, -1.96, 0.693], [-3.921, -1.96, 0.693], [-5.881, -1.96, 2.079], [-9.802, -9.802, 2.079], [-1.96, -1.96, 2.079], [-5.881, -9.802, 2.079], [-5.881, -5.881, 2.079], [-1.96, -5.881, 2.079], [-9.802, -11.762, 3.465], [-9.802, -7.841, 3.465], [-5.881, -11.762, 3.465], [-5.881, -7.841, 3.465], [-5.881, -3.921, 3.465], [-1.96, -3.921, 3.465], [-3.921, -3.921, 4.852], [-7.841, -11.762, 4.852], [-7.841, -3.921, 4.852], [-3.921, -11.762, 4.852], [-3.921, -7.841, 4.852], [-7.841, -7.841, 4.852], [-3.922, -1.973, 6.187], [-7.845, -9.796, 6.214], [-7.828, -1.96, 6.236], [-3.93, -9.799, 6.239], [-3.92, -5.882, 6.29], [-7.832, -5.872, 6.307], [-1.993, -1.952, 7.575], [-5.834, -1.949, 7.606], [-9.795, -9.729, 7.602], [-5.906, -9.77, 7.614], [-9.81, -5.888, 7.73], [-5.861, -5.88, 7.746], [-9.628, -11.702, 8.929], [-2.166, 0.002, 8.958], [-1.983, -3.819, 9.066], [-5.774, -3.816, 9.129], [-6.106, -7.9, 9.108], [-9.624, -7.878, 9.136], [-7.856, -0.349, 9.933], [-3.965, -8.209, 10.305], [-7.78, -2.728, 10.373], [-3.864, -2.62, 10.516], [-7.864, -10.503, 10.741], [-5.682, -0.595, 11.724], [-1.862, -4.317, 11.753], [-6.352, -8.505, 11.821], [-5.932, -4.292, 11.867], [-2.2, -0.602, 11.817], [-3.996, -10.337, 11.838], [-9.549, -8.502, 11.899], [-3.984, -6.375, 11.921], [-7.897, -2.312, 12.825], [-7.979, -6.265, 12.811], [-3.978, -2.727, 12.941], [-8.006, -10.551, 13.157], [-5.667, -6.413, 13.985], [-5.662, -10.492, 14.094], [-2.014, -3.003, 14.32], [-6.007, -1.99, 14.326], [-10.65, -10.97, 14.417], [-2.902, -5.732, 14.464], [-10.384, -8.348, 14.444], [-7.504, -4.297, 14.843], [-7.663, -8.363, 14.834], [-3.606, -0.794, 14.955], [-4.849, -8.42, 15.449], [-0.739, -1.302, 15.831], [-4.705, -3.678, 15.901], [-8.648, -10.563, 16.374], [-8.675, -6.18, 16.354], [-10.2, -8.383, 17.1], [-5.823, -6.162, 16.858], [-2.035, -3.612, 17.002], [-5.988, -1.366, 17.03], [-5.801, -10.645, 16.939], [-3.303, -5.929, 17.924], [-7.174, -3.811, 17.833], [-3.274, -1.219, 17.899], [-11.118, -10.804, 17.996], [-7.432, -8.388, 17.748], [-8.494, -10.778, 19.055], [-4.709, -8.37, 18.882], [-8.533, -5.996, 19.017], [-4.575, -3.607, 18.955], [-0.648, -1.39, 18.945], [-9.917, -8.383, 19.959], [-5.87, -5.956, 19.738], [-1.96, -3.651, 19.987], [-5.867, -1.356, 20.037], [-5.83, -10.784, 19.842], [-3.21, -1.322, 20.94], [-11.044, -10.784, 20.924], [-7.242, -8.376, 20.621], [-3.248, -5.984, 20.891], [-7.159, -3.682, 20.899]]}, "structure_relaxed_in_r2scan": {"lattice_angstrom": [[-7.841, 0.0, 0.0], [-3.921, -11.762, 0.0], [-1.533, 3.451, 37.776]], "species": ["Zn", "Zn", "Zn", "Zn", "Zn", "Zr", "Zr", "Zr", "Zr", "Zr", "Zn", "Zn", "Zn", "Zn", "Zn", "Zr", "Zr", "Zr", "Zr", "Zr", "Si", "Si", "Si", "Si", "Si", "Zr", "Ge", "Ge", "Ge", "Ge", "Ge", "Ge", "Si", "Si", "Si", "Si", "Si", "Si", "Ge", "Ge", "Ge", "Ge", "Ge", "Ge", "Si", "Si", "Si", "Si", "Si", "Si", "Ge", "Ge", "Ge", "Ge", "Ge", "Ge", "Si", "Si", "Si", "Si", "Si", "Si", "Ge", "Ge", "Ge", "Ge", "Ge", "Ge", "Si", "Si", "Si", "Si", "Si", "Si", "Ge", "Ge", "Ge", "Ge", "Ge", "Ge", "Si", "Si", "Si", "Si", "Si", "Si", "Ge", "Ge", "Ge", "Ge", "Ge", "Ge", "Si", "Si", "Si", "Si", "Si", "Si", "Ge", "Ge", "Ge", "Ge", "Ge", "Ge", "Si", "Si", "Si", "Si", "Si", "Si", "Ge", "Ge", "Ge", "Ge", "Ge", "Ge", "Si", "Si", "Si", "Si", "Si", "Zr", "Zr", "Zr", "Zr", "Zr", "Ge", "Zr", "Ge", "Ge", "Ge", "Ge", "Si", "Zn", "Zn", "Zn", "Zn", "Zr", "Zr", "Ge", "Zr", "Zr", "Zr", "Zn", "Zn", "Zn", "Zn", "Zn", "Zr", "Zr", "Zr", "Zr", "Zr", "Zn", "Zn", "Zn", "Zn", "Zn", "Zr", "Zr", "Zr", "Zr", "Zr", "Zn", "Zn", "Zn", "Zn", "Zn", "Zr", "Zr", "Zr", "Zr", "Zr"], "cartesian_positions_angstrom": [[-6.885, -9.592, -15.87], [-6.968, -0.103, -16.076], [-6.894, -4.869, -15.823], [-2.903, -2.301, -15.774], [-3.034, -7.047, -15.763], [-4.149, -9.547, -15.122], [-8.029, -2.414, -15.025], [-8.223, -7.215, -14.831], [-4.527, -0.085, -14.808], [-4.25, -4.638, -14.792], [-1.674, -0.093, -14.491], [-9.373, -4.606, -13.972], [-5.429, -7.305, -14.015], [-9.628, -9.414, -13.683], [-5.632, -2.42, -13.598], [-6.798, -9.876, -13.064], [-2.697, -1.958, -12.884], [-6.766, -5.197, -12.839], [-7.351, -0.063, -12.818], [-2.992, -6.727, -12.723], [-4.172, -9.127, -12.502], [-7.937, -2.843, -12.389], [-4.705, -0.066, -12.074], [-8.313, -7.701, -12.048], [-4.232, -4.124, -12.09], [-5.775, -7.834, -10.817], [-7.917, -9.876, -10.531], [-7.894, -5.756, -10.461], [-4.045, -2.008, -10.517], [-3.878, -10.362, -10.431], [-3.93, -5.787, -10.325], [-7.901, -1.521, -10.398], [-2.042, -1.925, -9.104], [-5.892, -9.892, -9.027], [-5.94, -1.971, -9.067], [-9.806, -9.796, -9.062], [-5.92, -5.848, -8.93], [-1.948, -5.817, -8.995], [-1.943, -3.862, -7.64], [-9.789, -7.827, -7.67], [-5.828, -7.88, -7.613], [-5.911, -3.868, -7.597], [-5.856, -0.002, -7.656], [-2.02, -0.052, -7.6], [-7.836, -7.85, -6.264], [-7.861, -3.905, -6.22], [-3.874, -7.848, -6.238], [-3.911, -3.913, -6.252], [-3.952, 0.002, -6.213], [0.003, -0.001, -6.265], [-7.841, -5.881, -4.852], [-7.841, -1.96, -4.852], [-3.921, -5.881, -4.852], [-3.921, -1.96, -4.852], [-7.841, -9.802, -4.852], [-3.921, -9.802, -4.852], [-5.881, -9.802, -3.465], [-5.881, -5.881, -3.465], [-9.802, -9.802, -3.465], [-1.96, -5.881, -3.465], [-1.96, -1.96, -3.465], [-5.881, -1.96, -3.465], [-5.881, -7.841, -2.079], [-5.881, -3.921, -2.079], [-9.802, -7.841, -2.079], [-1.96, -3.921, -2.079], [-5.881, -11.762, -2.079], [-9.802, -11.762, -2.079], [-3.921, -11.762, -0.693], [-3.921, -7.841, -0.693], [-7.841, -11.762, -0.693], [-7.841, -7.841, -0.693], [-7.841, -3.921, -0.693], [-3.921, -3.921, -0.693], [-3.921, -9.802, 0.693], [-3.921, -5.881, 0.693], [-7.841, -9.802, 0.693], [-7.841, -5.881, 0.693], [-7.841, -1.96, 0.693], [-3.921, -1.96, 0.693], [-5.881, -1.96, 2.079], [-9.802, -9.802, 2.079], [-1.96, -1.96, 2.079], [-5.881, -9.802, 2.079], [-5.881, -5.881, 2.079], [-1.96, -5.881, 2.079], [-9.802, -11.762, 3.465], [-9.802, -7.841, 3.465], [-5.881, -11.762, 3.465], [-5.881, -7.841, 3.465], [-5.881, -3.921, 3.465], [-1.96, -3.921, 3.465], [-3.921, -3.921, 4.852], [-7.841, -11.762, 4.852], [-7.841, -3.921, 4.852], [-3.921, -11.762, 4.852], [-3.921, -7.841, 4.852], [-7.841, -7.841, 4.852], [-3.919, -1.973, 6.188], [-7.849, -9.794, 6.222], [-7.833, -1.963, 6.22], [-3.934, -9.8, 6.244], [-3.931, -5.881, 6.276], [-7.842, -5.872, 6.311], [-1.977, -1.935, 7.571], [-5.85, -1.943, 7.587], [-9.804, -9.729, 7.62], [-5.904, -9.744, 7.633], [-9.838, -5.898, 7.723], [-5.858, -5.88, 7.744], [-9.614, -11.714, 8.942], [-2.149, 0.019, 8.97], [-2.012, -3.813, 9.056], [-5.743, -3.8, 9.119], [-6.12, -7.877, 9.147], [-9.648, -7.872, 9.152], [-7.844, -0.415, 9.89], [-3.971, -8.178, 10.338], [-7.783, -2.757, 10.341], [-3.834, -2.561, 10.458], [-7.852, -10.439, 10.74], [-5.693, -0.544, 11.711], [-1.862, -4.315, 11.745], [-6.257, -8.509, 11.856], [-5.934, -4.235, 11.86], [-2.189, -0.581, 11.78], [-3.956, -10.377, 11.917], [-9.54, -8.526, 11.868], [-3.976, -6.305, 11.932], [-7.902, -2.321, 12.801], [-7.941, -6.276, 12.758], [-3.954, -2.683, 12.88], [-7.966, -10.546, 13.13], [-5.669, -6.377, 13.981], [-5.663, -10.502, 14.092], [-2.046, -3.014, 14.306], [-6.01, -2.005, 14.298], [-10.642, -10.965, 14.466], [-2.888, -5.738, 14.525], [-10.376, -8.342, 14.413], [-7.532, -4.3, 14.834], [-7.663, -8.336, 14.833], [-3.615, -0.772, 14.962], [-4.836, -8.415, 15.389], [-0.754, -1.306, 15.746], [-4.733, -3.662, 15.888], [-8.635, -10.554, 16.41], [-8.664, -6.189, 16.386], [-10.249, -8.382, 17.069], [-5.788, -6.166, 16.849], [-2.068, -3.586, 16.973], [-6.035, -1.356, 16.986], [-5.736, -10.637, 16.916], [-3.282, -5.928, 17.946], [-7.201, -3.825, 17.816], [-3.313, -1.204, 17.896], [-11.098, -10.792, 18.056], [-7.469, -8.393, 17.735], [-8.486, -10.758, 19.08], [-4.726, -8.365, 18.852], [-8.521, -6.015, 19.044], [-4.588, -3.594, 18.953], [-0.662, -1.412, 18.929], [-9.923, -8.388, 19.947], [-5.838, -5.961, 19.758], [-1.968, -3.653, 19.967], [-5.892, -1.356, 19.999], [-5.796, -10.784, 19.855], [-3.228, -1.304, 20.923], [-11.024, -10.786, 20.95], [-7.226, -8.387, 20.651], [-3.222, -5.982, 20.904], [-7.165, -3.708, 20.898]]}}, {"contact_face": "(110)", "contact_strains_percent": [2.2, -3.7], "area_angstrom2": 92.2, "formula": "Ge48Si51Zn34Zr40", "electron_barrier_eV": 0.31, "hole_barrier_eV": 0.73, "interface_energy_J_per_m2": 0.13, "rough_electron_barriers_at_the_semiconductors_upper_and_lower_faces_from_the_field_in_its_middle_eV": [0.11, 0.51], "depth_of_the_deepest_atom_whose_bonding_differs_from_the_bulks_angstrom": 4.2, "k_mesh": [6, 2, 1], "largest_force_eV_per_angstrom": 0.075, "relaxation_settled": true, "thickest_mixed_layer_angstrom": 3.2, "contact_atoms": 74, "contact_atoms_over_3.6_angstrom_from_the_semiconductors": 33, "structure_from_the_learned_potential": {"lattice_angstrom": [[3.921, 3.921, 0.0], [-11.762, 11.762, 0.0], [6.267, -4.118, 36.965]], "species": ["Zr", "Zr", "Zn", "Zr", "Zr", "Zn", "Zr", "Zr", "Zn", "Zn", "Zn", "Zn", "Ge", "Zn", "Zn", "Zn", "Si", "Zn", "Zn", "Zr", "Zr", "Zr", "Zr", "Zr", "Si", "Zr", "Zr", "Zr", "Ge", "Ge", "Ge", "Ge", "Ge", "Si", "Si", "Si", "Si", "Si", "Si", "Si", "Ge", "Ge", "Ge", "Ge", "Ge", "Ge", "Si", "Si", "Si", "Si", "Si", "Si", "Ge", "Ge", "Ge", "Ge", "Ge", "Ge", "Si", "Si", "Si", "Si", "Si", "Si", "Ge", "Ge", "Ge", "Ge", "Ge", "Ge", "Si", "Si", "Si", "Si", "Si", "Si", "Ge", "Ge", "Ge", "Ge", "Ge", "Ge", "Si", "Si", "Si", "Si", "Si", "Si", "Ge", "Ge", "Ge", "Ge", "Ge", "Ge", "Si", "Si", "Si", "Si", "Si", "Si", "Ge", "Ge", "Ge", "Ge", "Ge", "Ge", "Si", "Si", "Si", "Si", "Si", "Si", "Ge", "Ge", "Ge", "Ge", "Ge", "Ge", "Zr", "Zr", "Zr", "Si", "Si", "Si", "Si", "Zn", "Zr", "Zr", "Zr", "Zn", "Zr", "Zr", "Zn", "Zn", "Si", "Si", "Zn", "Zr", "Zn", "Zn", "Zn", "Zr", "Zn", "Zr", "Zr", "Zr", "Zr", "Zn", "Zn", "Zr", "Zn", "Zr", "Zn", "Zr", "Zn", "Zr", "Zn", "Zr", "Zn", "Zr", "Zn", "Zr", "Zn", "Zr", "Zn", "Zr", "Zn", "Zr", "Zn", "Zr", "Zn", "Zr", "Zn"], "cartesian_positions_angstrom": [[-3.609, 4.674, -15.492], [3.136, 3.182, -15.76], [0.824, 1.593, -15.727], [-0.326, 4.234, -15.637], [-9.23, 11.231, -15.321], [1.84, 6.023, -15.527], [-6.368, 9.92, -15.028], [-2.894, 9.47, -15.101], [-1.757, 6.758, -15.139], [-4.762, 7.394, -14.914], [-6.982, 12.818, -14.635], [-4.492, 12.013, -14.79], [1.735, 4.101, -13.674], [-2.018, 4.62, -13.279], [-9.222, 13.224, -13.276], [-7.234, 15.06, -13.256], [-4.662, 9.447, -13.033], [-4.719, 5.281, -13.072], [-8.536, 9.938, -12.998], [-0.251, 2.2, -13.104], [0.234, 6.249, -13.012], [-2.931, 7.45, -12.461], [-6.654, 7.518, -12.44], [-6.19, 11.431, -11.922], [-0.696, 7.794, -10.995], [2.109, 3.841, -11.03], [-9.814, 11.704, -10.905], [-1.851, 3.998, -10.558], [-7.741, 13.551, -10.78], [-3.912, 9.586, -10.6], [-7.896, 9.425, -10.648], [-4.262, 6.187, -10.463], [0.046, 1.938, -10.35], [0.228, 5.729, -10.275], [-5.913, 9.809, -9.26], [-5.86, 13.584, -9.114], [-2.026, 6.535, -9.514], [-2.143, 9.992, -8.939], [-9.664, 13.64, -8.978], [-1.862, 1.86, -8.781], [-5.869, 11.679, -7.688], [-5.925, 8.002, -7.626], [-9.743, 11.642, -7.643], [-1.995, 7.987, -7.612], [-1.972, 4.021, -7.696], [1.998, 3.792, -7.509], [-7.861, 7.862, -6.246], [-7.793, 11.751, -6.258], [0.003, 7.844, -6.272], [-3.951, 7.86, -6.25], [0.068, -0.015, -6.227], [-0.05, 3.916, -6.248], [-7.841, 9.802, -4.852], [-7.841, 13.722, -4.852], [-3.921, 5.881, -4.852], [-3.921, 9.802, -4.852], [0.0, 1.96, -4.852], [0.0, 5.881, -4.852], [-5.881, 5.881, -3.465], [-5.881, 9.802, -3.465], [1.96, 5.881, -3.465], [-1.96, 5.881, -3.465], [-9.802, 9.802, -3.465], [1.96, 1.96, -3.465], [-5.881, 7.841, -2.079], [-5.881, 11.762, -2.079], [-1.96, 3.921, -2.079], [-1.96, 7.841, -2.079], [-9.802, 11.762, -2.079], [1.96, 3.921, -2.079], [0.0, 7.841, -0.693], [-3.921, 7.841, -0.693], [0.0, 0.0, -0.693], [0.0, 3.921, -0.693], [-3.921, 11.762, -0.693], [-7.841, 11.762, -0.693], [-3.921, 5.881, 0.693], [-3.921, 9.802, 0.693], [0.0, 1.96, 0.693], [0.0, 5.881, 0.693], [-7.841, 9.802, 0.693], [-7.841, 13.722, 0.693], [1.96, 5.881, 2.079], [-1.96, 5.881, 2.079], [-9.802, 9.802, 2.079], [1.96, 1.96, 2.079], [-5.881, 5.881, 2.079], [-5.881, 9.802, 2.079], [-1.96, 3.921, 3.465], [-1.96, 7.841, 3.465], [-9.802, 11.762, 3.465], [1.96, 3.921, 3.465], [-5.881, 7.841, 3.465], [-5.881, 11.762, 3.465], [0.0, 0.0, 4.852], [0.0, 3.921, 4.852], [-3.921, 11.762, 4.852], [-7.841, 11.762, 4.852], [0.0, 7.841, 4.852], [-3.921, 7.841, 4.852], [-0.029, 1.983, 6.259], [-0.003, 5.886, 6.244], [-7.818, 9.794, 6.258], [-7.85, 13.717, 6.228], [-3.899, 5.881, 6.234], [-3.897, 9.783, 6.206], [-1.987, 2.047, 7.655], [-5.878, 13.727, 7.629], [-5.82, 9.676, 7.622], [1.939, 2.026, 7.665], [-1.96, 5.896, 7.661], [-1.961, 9.696, 7.645], [1.945, 4.076, 9.089], [-5.849, 11.664, 8.962], [-9.957, 11.826, 9.09], [-2.131, 3.935, 9.118], [-5.907, 7.743, 9.099], [-1.983, 7.751, 9.215], [-7.837, 13.658, 9.497], [-4.048, 5.859, 9.882], [-3.96, 9.595, 9.907], [-7.868, 10.953, 10.182], [-0.064, 4.133, 10.304], [-7.907, 8.625, 10.22], [-0.274, 0.377, 10.823], [-0.461, 6.769, 11.073], [-2.077, 4.406, 12.011], [-6.095, 7.563, 11.957], [-5.992, 11.764, 11.98], [-2.932, 7.314, 12.191], [-9.637, 11.976, 11.983], [1.484, 4.987, 12.312], [0.18, 2.435, 12.269], [-7.848, 14.092, 12.345], [-4.257, 9.634, 12.551], [-4.703, 5.216, 12.434], [-7.967, 9.771, 12.501], [-0.63, 6.747, 13.979], [0.175, 0.686, 14.343], [-4.16, 11.624, 14.355], [-3.128, 5.249, 14.498], [-2.407, 9.3, 14.575], [-7.853, 11.921, 14.352], [-0.868, 3.521, 14.751], [2.277, 2.493, 14.573], [-9.908, 10.034, 14.521], [-6.144, 9.665, 14.55], [-4.472, 7.431, 14.434], [1.477, 5.097, 15.0], [-0.738, 1.317, 17.124], [1.202, 3.24, 17.074], [-9.437, 12.262, 16.841], [-7.592, 14.296, 16.902], [0.088, 5.88, 17.188], [-2.021, 4.055, 17.338], [-6.302, 7.411, 16.797], [-4.345, 9.384, 16.686], [-2.933, 6.773, 16.788], [-0.749, 8.543, 16.754], [-5.954, 11.848, 16.767], [-7.946, 9.862, 16.72], [2.877, 3.007, 19.438], [0.925, 1.028, 19.349], [-9.557, 10.14, 19.164], [-7.637, 12.154, 19.042], [-0.345, 3.621, 19.603], [1.586, 5.624, 19.596], [-2.756, 8.926, 18.948], [-4.588, 6.938, 19.068], [-3.636, 4.35, 19.658], [-1.602, 6.225, 19.378], [-6.165, 9.578, 18.961], [-4.164, 11.518, 19.044]]}, "structure_relaxed_in_r2scan": {"lattice_angstrom": [[3.921, 3.921, 0.0], [-11.762, 11.762, 0.0], [6.364, -4.134, 36.904]], "species": ["Zr", "Zr", "Zn", "Zr", "Zr", "Zn", "Zr", "Zr", "Zn", "Zn", "Zn", "Zn", "Ge", "Zn", "Zn", "Zn", "Si", "Zn", "Zn", "Zr", "Zr", "Zr", "Zr", "Zr", "Si", "Zr", "Zr", "Zr", "Ge", "Ge", "Ge", "Ge", "Ge", "Si", "Si", "Si", "Si", "Si", "Si", "Si", "Ge", "Ge", "Ge", "Ge", "Ge", "Ge", "Si", "Si", "Si", "Si", "Si", "Si", "Ge", "Ge", "Ge", "Ge", "Ge", "Ge", "Si", "Si", "Si", "Si", "Si", "Si", "Ge", "Ge", "Ge", "Ge", "Ge", "Ge", "Si", "Si", "Si", "Si", "Si", "Si", "Ge", "Ge", "Ge", "Ge", "Ge", "Ge", "Si", "Si", "Si", "Si", "Si", "Si", "Ge", "Ge", "Ge", "Ge", "Ge", "Ge", "Si", "Si", "Si", "Si", "Si", "Si", "Ge", "Ge", "Ge", "Ge", "Ge", "Ge", "Si", "Si", "Si", "Si", "Si", "Si", "Ge", "Ge", "Ge", "Ge", "Ge", "Ge", "Zr", "Zr", "Zr", "Si", "Si", "Si", "Si", "Zn", "Zr", "Zr", "Zr", "Zn", "Zr", "Zr", "Zn", "Zn", "Si", "Si", "Zn", "Zr", "Zn", "Zn", "Zn", "Zr", "Zn", "Zr", "Zr", "Zr", "Zr", "Zn", "Zn", "Zr", "Zn", "Zr", "Zn", "Zr", "Zn", "Zr", "Zn", "Zr", "Zn", "Zr", "Zn", "Zr", "Zn", "Zr", "Zn", "Zr", "Zn", "Zr", "Zn", "Zr", "Zn", "Zr", "Zn"], "cartesian_positions_angstrom": [[-3.64, 4.62, -15.47], [3.127, 3.048, -15.679], [0.744, 1.551, -15.784], [-0.408, 4.21, -15.615], [-9.199, 11.299, -15.243], [1.854, 5.899, -15.516], [-6.49, 9.844, -14.975], [-2.912, 9.425, -15.096], [-1.827, 6.726, -15.051], [-4.726, 7.322, -14.799], [-6.899, 12.808, -14.434], [-4.54, 11.833, -14.628], [1.63, 4.069, -13.678], [-2.033, 4.705, -13.206], [-9.212, 13.231, -13.172], [-7.254, 15.05, -13.17], [-4.677, 9.355, -13.086], [-4.741, 5.273, -13.063], [-8.674, 9.801, -12.928], [-0.237, 2.104, -13.101], [0.304, 6.3, -12.994], [-2.909, 7.453, -12.34], [-6.619, 7.438, -12.355], [-6.242, 11.212, -11.873], [-0.633, 7.83, -10.973], [2.091, 3.807, -11.047], [-9.837, 11.687, -10.849], [-1.767, 4.024, -10.503], [-7.74, 13.492, -10.763], [-3.945, 9.497, -10.617], [-7.968, 9.292, -10.611], [-4.322, 6.237, -10.436], [0.051, 1.922, -10.348], [0.286, 5.737, -10.292], [-5.94, 9.831, -9.245], [-5.884, 13.559, -9.078], [-2.001, 6.533, -9.549], [-2.21, 10.01, -8.924], [-9.661, 13.668, -8.945], [-1.828, 1.901, -8.776], [-5.875, 11.676, -7.655], [-5.929, 8.014, -7.62], [-9.754, 11.652, -7.643], [-2.001, 7.979, -7.638], [-1.966, 4.069, -7.683], [2.005, 3.832, -7.524], [-7.858, 7.868, -6.228], [-7.806, 11.748, -6.243], [0.0, 7.847, -6.277], [-3.948, 7.861, -6.251], [0.066, -0.012, -6.222], [-0.05, 3.915, -6.246], [-7.841, 9.802, -4.852], [-7.841, 13.722, -4.852], [-3.921, 5.881, -4.852], [-3.921, 9.802, -4.852], [0.0, 1.96, -4.852], [0.0, 5.881, -4.852], [-5.881, 5.881, -3.465], [-5.881, 9.802, -3.465], [1.96, 5.881, -3.465], [-1.96, 5.881, -3.465], [-9.802, 9.802, -3.465], [1.96, 1.96, -3.465], [-5.881, 7.841, -2.079], [-5.881, 11.762, -2.079], [-1.96, 3.921, -2.079], [-1.96, 7.841, -2.079], [-9.802, 11.762, -2.079], [1.96, 3.921, -2.079], [0.0, 7.841, -0.693], [-3.921, 7.841, -0.693], [0.0, 0.0, -0.693], [0.0, 3.921, -0.693], [-3.921, 11.762, -0.693], [-7.841, 11.762, -0.693], [-3.921, 5.881, 0.693], [-3.921, 9.802, 0.693], [0.0, 1.96, 0.693], [0.0, 5.881, 0.693], [-7.841, 9.802, 0.693], [-7.841, 13.722, 0.693], [1.96, 5.881, 2.079], [-1.96, 5.881, 2.079], [-9.802, 9.802, 2.079], [1.96, 1.96, 2.079], [-5.881, 5.881, 2.079], [-5.881, 9.802, 2.079], [-1.96, 3.921, 3.465], [-1.96, 7.841, 3.465], [-9.802, 11.762, 3.465], [1.96, 3.921, 3.465], [-5.881, 7.841, 3.465], [-5.881, 11.762, 3.465], [0.0, 0.0, 4.852], [0.0, 3.921, 4.852], [-3.921, 11.762, 4.852], [-7.841, 11.762, 4.852], [0.0, 7.841, 4.852], [-3.921, 7.841, 4.852], [-0.017, 1.98, 6.253], [0.012, 5.881, 6.234], [-7.82, 9.795, 6.245], [-7.802, 13.726, 6.236], [-3.896, 5.885, 6.243], [-3.926, 9.786, 6.204], [-1.975, 2.045, 7.649], [-5.825, 13.789, 7.653], [-5.848, 9.671, 7.617], [1.967, 2.032, 7.615], [-1.94, 5.874, 7.634], [-1.988, 9.685, 7.598], [1.963, 4.067, 9.069], [-5.844, 11.663, 9.014], [-9.956, 11.9, 9.134], [-2.129, 3.929, 9.1], [-5.934, 7.705, 9.102], [-1.996, 7.761, 9.136], [-7.791, 13.711, 9.484], [-4.024, 5.853, 9.87], [-3.991, 9.582, 9.84], [-7.902, 10.98, 10.116], [-0.069, 4.083, 10.266], [-7.872, 8.678, 10.205], [-0.398, 0.407, 10.908], [-0.553, 6.774, 11.032], [-2.107, 4.378, 11.946], [-6.087, 7.589, 11.912], [-5.984, 11.797, 11.891], [-2.978, 7.335, 12.177], [-9.659, 12.009, 11.893], [1.284, 4.971, 12.381], [0.114, 2.384, 12.273], [-7.914, 14.149, 12.379], [-4.235, 9.667, 12.501], [-4.738, 5.23, 12.355], [-7.985, 9.812, 12.487], [-0.74, 6.728, 13.987], [0.034, 0.615, 14.257], [-4.133, 11.708, 14.297], [-3.242, 5.246, 14.38], [-2.411, 9.305, 14.521], [-7.864, 11.931, 14.304], [-0.974, 3.531, 14.746], [2.119, 2.424, 14.563], [-9.956, 10.084, 14.489], [-6.091, 9.732, 14.486], [-4.48, 7.461, 14.393], [1.438, 5.053, 15.025], [-0.657, 1.316, 17.05], [1.264, 3.272, 17.104], [-9.374, 12.251, 16.826], [-7.574, 14.305, 16.871], [0.122, 5.921, 17.173], [-1.968, 4.063, 17.438], [-6.302, 7.382, 16.717], [-4.341, 9.347, 16.66], [-2.892, 6.716, 16.665], [-0.747, 8.532, 16.705], [-5.853, 11.878, 16.754], [-7.887, 9.9, 16.613], [2.936, 2.97, 19.423], [0.975, 1.013, 19.299], [-9.511, 10.118, 19.122], [-7.583, 12.137, 18.993], [-0.319, 3.568, 19.638], [1.603, 5.591, 19.544], [-2.746, 8.836, 18.906], [-4.615, 6.901, 18.979], [-3.662, 4.362, 19.736], [-1.593, 6.174, 19.351], [-6.224, 9.531, 18.883], [-4.131, 11.393, 19.057]]}}, {"contact_face": "(100)", "contact_strains_percent": [-6.7, -6.7], "area_angstrom2": 76.9, "formula": "Ge45Si49Zn33Zr40", "electron_barrier_eV": 0.5, "hole_barrier_eV": 0.53, "interface_energy_J_per_m2": 0.08, "rough_electron_barriers_at_the_semiconductors_upper_and_lower_faces_from_the_field_in_its_middle_eV": [0.56, 0.44], "k_mesh": [4, 4, 1], "largest_force_eV_per_angstrom": 0.092, "relaxation_settled": true, "thickest_mixed_layer_angstrom": 4.0, "contact_atoms": 73, "contact_atoms_over_3.6_angstrom_from_the_semiconductors": 39, "structure_from_the_learned_potential": {"lattice_angstrom": [[3.921, 7.841, 0.0], [-7.841, 3.921, 0.0], [0.163, 3.474, 42.412]], "species": ["Zn", "Zn", "Zn", "Zn", "Zn", "Zn", "Zn", "Zn", "Si", "Zr", "Zr", "Zr", "Zr", "Zr", "Zr", "Ge", "Ge", "Si", "Zr", "Ge", "Zr", "Ge", "Si", "Ge", "Si", "Zn", "Si", "Si", "Si", "Si", "Si", "Ge", "Ge", "Ge", "Ge", "Ge", "Si", "Si", "Si", "Si", "Si", "Ge", "Ge", "Ge", "Ge", "Ge", "Si", "Si", "Si", "Si", "Si", "Ge", "Ge", "Ge", "Ge", "Ge", "Si", "Si", "Si", "Si", "Si", "Ge", "Ge", "Ge", "Ge", "Ge", "Si", "Si", "Si", "Si", "Si", "Ge", "Ge", "Ge", "Ge", "Ge", "Si", "Si", "Si", "Si", "Si", "Ge", "Ge", "Ge", "Ge", "Ge", "Si", "Si", "Si", "Si", "Si", "Ge", "Ge", "Ge", "Ge", "Ge", "Si", "Si", "Si", "Ge", "Si", "Zr", "Ge", "Si", "Si", "Ge", "Si", "Ge", "Si", "Si", "Si", "Zr", "Zr", "Zr", "Zr", "Zr", "Zr", "Zr", "Ge", "Zn", "Zn", "Zn", "Zn", "Zn", "Zn", "Zn", "Zn", "Zr", "Zr", "Zr", "Zr", "Zr", "Zr", "Zr", "Zr", "Zn", "Zn", "Zn", "Zn", "Zn", "Zn", "Zn", "Zn", "Zr", "Zr", "Zr", "Zr", "Zr", "Zr", "Zr", "Zr", "Zn", "Zn", "Zn", "Zn", "Zn", "Zn", "Zn", "Zn", "Zr", "Zr", "Zr", "Zr", "Zr", "Zr", "Zr", "Zr"], "cartesian_positions_angstrom": [[-2.614, 8.852, -14.91], [-4.506, 5.038, -14.85], [-0.051, 0.322, -14.88], [1.19, 7.14, -14.768], [-3.506, 2.038, -14.732], [-0.862, 3.093, -14.69], [1.892, 4.23, -14.52], [-1.541, 5.932, -14.608], [-5.647, 3.107, -13.595], [-4.246, 10.042, -13.131], [-3.707, 7.003, -13.046], [-6.516, 5.682, -13.054], [-0.926, 8.406, -12.671], [-3.25, 3.865, -12.551], [-1.694, 1.064, -12.473], [0.972, 6.308, -12.424], [-0.51, 3.656, -12.177], [-1.602, 5.908, -11.749], [1.955, 4.126, -10.91], [-3.193, 8.716, -10.898], [-6.012, 3.588, -10.864], [-4.114, 5.727, -10.574], [-3.745, 1.866, -10.49], [3.149, 6.905, -10.52], [0.106, 1.953, -10.423], [-0.171, 7.098, -10.111], [-2.128, 5.828, -9.157], [-1.866, 1.899, -9.117], [-1.754, 9.552, -9.073], [-5.921, 5.847, -8.972], [1.62, 6.012, -8.931], [-1.936, 3.896, -7.749], [-5.873, 3.816, -7.647], [1.964, 3.948, -7.626], [-1.948, 7.697, -7.602], [1.966, 7.907, -7.536], [-0.007, 7.845, -6.203], [-3.877, 3.91, -6.292], [-3.915, 7.854, -6.247], [0.028, -0.007, -6.233], [-0.03, 3.922, -6.273], [-3.921, 1.96, -4.852], [-3.921, 5.881, -4.852], [-3.921, 9.802, -4.852], [0.0, 1.96, -4.852], [0.0, 5.881, -4.852], [1.96, 5.881, -3.465], [-1.96, 1.96, -3.465], [-1.96, 5.881, -3.465], [-1.96, 9.802, -3.465], [-5.881, 5.881, -3.465], [1.96, 7.841, -2.079], [-1.96, 3.921, -2.079], [-1.96, 7.841, -2.079], [-5.881, 3.921, -2.079], [1.96, 3.921, -2.079], [-3.921, 7.841, -0.693], [0.0, 0.0, -0.693], [0.0, 3.921, -0.693], [0.0, 7.841, -0.693], [-3.921, 3.921, -0.693], [-3.921, 9.802, 0.693], [0.0, 1.96, 0.693], [0.0, 5.881, 0.693], [-3.921, 1.96, 0.693], [-3.921, 5.881, 0.693], [-1.96, 5.881, 2.079], [-1.96, 9.802, 2.079], [-5.881, 5.881, 2.079], [1.96, 5.881, 2.079], [-1.96, 1.96, 2.079], [-1.96, 7.841, 3.465], [-5.881, 3.921, 3.465], [1.96, 3.921, 3.465], [1.96, 7.841, 3.465], [-1.96, 3.921, 3.465], [0.0, 3.921, 4.852], [0.0, 7.841, 4.852], [-3.921, 3.921, 4.852], [-3.921, 7.841, 4.852], [0.0, 0.0, 4.852], [0.023, 5.886, 6.268], [-3.942, 1.957, 6.214], [-3.906, 5.868, 6.208], [-3.889, 9.818, 6.264], [-0.04, 1.953, 6.258], [-5.864, 5.88, 7.576], [-2.042, 1.927, 7.646], [-1.924, 9.87, 7.669], [2.005, 5.912, 7.686], [-1.976, 5.874, 7.627], [1.914, 7.842, 9.145], [-2.007, 7.856, 8.97], [-5.881, 4.032, 9.077], [-5.821, 7.807, 8.964], [-2.002, 3.911, 9.017], [0.041, 3.394, 10.139], [-0.382, 1.144, 10.636], [-0.157, 7.632, 10.44], [-3.957, 7.849, 10.546], [-3.886, 4.096, 10.56], [-3.17, 10.559, 11.217], [-0.283, 9.746, 11.537], [-3.444, 6.006, 12.065], [-0.782, 6.309, 12.353], [0.065, 3.868, 12.442], [-1.888, 2.035, 12.301], [2.407, 7.275, 12.63], [-6.789, 4.758, 12.856], [-4.385, 8.699, 13.038], [-1.882, 9.421, 13.392], [-4.181, 3.814, 13.776], [0.48, 8.447, 14.168], [0.988, 5.476, 14.422], [-5.536, 6.605, 14.235], [-2.447, 7.092, 14.475], [-0.719, 2.092, 14.655], [-3.683, 10.758, 14.766], [-1.69, 4.581, 15.125], [-1.506, 9.549, 16.202], [-4.581, 8.481, 16.267], [-6.282, 4.726, 16.318], [-2.906, 2.589, 16.305], [-3.802, 5.513, 16.336], [2.116, 7.606, 16.354], [-0.473, 6.783, 16.419], [0.65, 3.628, 16.468], [-2.582, 7.584, 18.15], [-1.573, 4.61, 18.017], [1.401, 5.643, 18.289], [-5.465, 6.589, 18.341], [-4.58, 3.634, 18.352], [0.342, 8.594, 18.316], [-0.595, 1.648, 18.139], [-3.551, 10.505, 18.164], [-1.695, 9.504, 20.127], [-0.684, 6.533, 20.078], [2.417, 7.604, 20.116], [-4.444, 8.592, 20.126], [-3.424, 5.609, 20.091], [-2.465, 2.734, 20.084], [0.287, 3.644, 20.081], [-6.582, 4.604, 20.126], [-2.567, 7.556, 22.019], [-1.579, 4.632, 22.023], [1.36, 5.605, 21.938], [-5.506, 6.589, 21.938], [-4.523, 3.657, 21.954], [0.377, 8.553, 21.901], [-0.599, 1.703, 22.028], [-3.544, 10.513, 22.06], [-1.56, 9.534, 23.842], [-0.539, 6.605, 23.833], [2.314, 7.545, 23.857], [-4.577, 8.519, 23.893], [-3.634, 5.639, 23.876], [-2.588, 2.644, 23.825], [0.449, 3.665, 23.886], [-6.448, 4.672, 23.89], [-2.507, 7.583, 25.716], [-1.601, 4.651, 25.641], [1.367, 5.685, 25.813], [-5.543, 6.608, 25.889], [-4.499, 3.595, 25.708], [0.384, 8.546, 25.686], [-0.647, 1.652, 25.739], [-3.537, 10.494, 25.791]]}, "structure_relaxed_in_r2scan": {"lattice_angstrom": [[3.921, 7.841, 0.0], [-7.841, 3.921, 0.0], [0.154, 3.501, 42.459]], "species": ["Zn", "Zn", "Zn", "Zn", "Zn", "Zn", "Zn", "Zn", "Si", "Zr", "Zr", "Zr", "Zr", "Zr", "Zr", "Ge", "Ge", "Si", "Zr", "Ge", "Zr", "Ge", "Si", "Ge", "Si", "Zn", "Si", "Si", "Si", "Si", "Si", "Ge", "Ge", "Ge", "Ge", "Ge", "Si", "Si", "Si", "Si", "Si", "Ge", "Ge", "Ge", "Ge", "Ge", "Si", "Si", "Si", "Si", "Si", "Ge", "Ge", "Ge", "Ge", "Ge", "Si", "Si", "Si", "Si", "Si", "Ge", "Ge", "Ge", "Ge", "Ge", "Si", "Si", "Si", "Si", "Si", "Ge", "Ge", "Ge", "Ge", "Ge", "Si", "Si", "Si", "Si", "Si", "Ge", "Ge", "Ge", "Ge", "Ge", "Si", "Si", "Si", "Si", "Si", "Ge", "Ge", "Ge", "Ge", "Ge", "Si", "Si", "Si", "Ge", "Si", "Zr", "Ge", "Si", "Si", "Ge", "Si", "Ge", "Si", "Si", "Si", "Zr", "Zr", "Zr", "Zr", "Zr", "Zr", "Zr", "Ge", "Zn", "Zn", "Zn", "Zn", "Zn", "Zn", "Zn", "Zn", "Zr", "Zr", "Zr", "Zr", "Zr", "Zr", "Zr", "Zr", "Zn", "Zn", "Zn", "Zn", "Zn", "Zn", "Zn", "Zn", "Zr", "Zr", "Zr", "Zr", "Zr", "Zr", "Zr", "Zr", "Zn", "Zn", "Zn", "Zn", "Zn", "Zn", "Zn", "Zn", "Zr", "Zr", "Zr", "Zr", "Zr", "Zr", "Zr", "Zr"], "cartesian_positions_angstrom": [[-2.591, 8.876, -14.908], [-4.474, 4.936, -14.839], [-0.014, 0.279, -14.858], [1.162, 7.068, -14.77], [-3.504, 2.04, -14.725], [-0.817, 3.103, -14.67], [1.811, 4.224, -14.505], [-1.504, 5.904, -14.603], [-5.677, 3.074, -13.591], [-4.3, 9.992, -13.12], [-3.724, 6.983, -13.092], [-6.463, 5.659, -13.028], [-0.954, 8.413, -12.68], [-3.277, 3.808, -12.496], [-1.683, 1.01, -12.452], [0.901, 6.261, -12.451], [-0.516, 3.611, -12.153], [-1.609, 5.898, -11.861], [1.93, 4.154, -10.86], [-3.193, 8.711, -10.89], [-5.986, 3.535, -10.83], [-4.148, 5.73, -10.614], [-3.774, 1.81, -10.46], [3.152, 6.893, -10.529], [0.109, 1.875, -10.428], [-0.176, 7.058, -10.177], [-2.14, 5.86, -9.172], [-1.871, 1.917, -9.097], [-1.765, 9.543, -9.008], [-5.924, 5.838, -8.986], [1.608, 6.068, -8.911], [-1.939, 3.929, -7.754], [-5.877, 3.826, -7.626], [1.952, 3.971, -7.65], [-1.964, 7.684, -7.564], [1.97, 7.934, -7.515], [-0.008, 7.846, -6.188], [-3.876, 3.91, -6.286], [-3.94, 7.856, -6.237], [0.028, -0.006, -6.214], [-0.028, 3.922, -6.278], [-3.921, 1.96, -4.852], [-3.921, 5.881, -4.852], [-3.921, 9.802, -4.852], [0.0, 1.96, -4.852], [0.0, 5.881, -4.852], [1.96, 5.881, -3.465], [-1.96, 1.96, -3.465], [-1.96, 5.881, -3.465], [-1.96, 9.802, -3.465], [-5.881, 5.881, -3.465], [1.96, 7.841, -2.079], [-1.96, 3.921, -2.079], [-1.96, 7.841, -2.079], [-5.881, 3.921, -2.079], [1.96, 3.921, -2.079], [-3.921, 7.841, -0.693], [0.0, 0.0, -0.693], [0.0, 3.921, -0.693], [0.0, 7.841, -0.693], [-3.921, 3.921, -0.693], [-3.921, 9.802, 0.693], [0.0, 1.96, 0.693], [0.0, 5.881, 0.693], [-3.921, 1.96, 0.693], [-3.921, 5.881, 0.693], [-1.96, 5.881, 2.079], [-1.96, 9.802, 2.079], [-5.881, 5.881, 2.079], [1.96, 5.881, 2.079], [-1.96, 1.96, 2.079], [-1.96, 7.841, 3.465], [-5.881, 3.921, 3.465], [1.96, 3.921, 3.465], [1.96, 7.841, 3.465], [-1.96, 3.921, 3.465], [0.0, 3.921, 4.852], [0.0, 7.841, 4.852], [-3.921, 3.921, 4.852], [-3.921, 7.841, 4.852], [0.0, 0.0, 4.852], [0.021, 5.885, 6.259], [-3.961, 1.964, 6.198], [-3.91, 5.867, 6.209], [-3.898, 9.821, 6.264], [-0.029, 1.956, 6.258], [-5.853, 5.899, 7.587], [-2.06, 1.956, 7.597], [-1.931, 9.878, 7.665], [1.994, 5.909, 7.67], [-1.969, 5.883, 7.61], [1.884, 7.871, 9.07], [-2.003, 7.86, 8.969], [-5.841, 4.043, 9.078], [-5.812, 7.834, 8.988], [-1.962, 3.911, 8.989], [0.05, 3.295, 10.106], [-0.306, 1.003, 10.497], [-0.15, 7.651, 10.437], [-3.928, 7.819, 10.572], [-3.839, 4.085, 10.494], [-3.04, 10.496, 11.227], [-0.203, 9.769, 11.557], [-3.378, 5.945, 12.02], [-0.831, 6.244, 12.268], [0.001, 3.784, 12.404], [-1.74, 1.846, 12.265], [2.41, 6.956, 12.462], [-6.908, 4.752, 12.822], [-4.315, 8.699, 13.08], [-1.903, 9.4, 13.484], [-4.261, 3.801, 13.709], [0.513, 8.369, 14.023], [0.982, 5.422, 14.342], [-5.527, 6.591, 14.203], [-2.448, 7.042, 14.448], [-0.711, 2.138, 14.659], [-3.728, 10.827, 14.762], [-1.687, 4.583, 15.18], [-1.505, 9.518, 16.148], [-4.583, 8.469, 16.236], [-6.304, 4.76, 16.321], [-2.974, 2.561, 16.235], [-3.848, 5.466, 16.295], [2.026, 7.69, 16.292], [-0.448, 6.803, 16.369], [0.654, 3.672, 16.451], [-2.594, 7.594, 18.15], [-1.595, 4.594, 18.056], [1.444, 5.698, 18.228], [-5.469, 6.606, 18.332], [-4.623, 3.629, 18.339], [0.316, 8.624, 18.335], [-0.612, 1.62, 18.142], [-3.544, 10.506, 18.173], [-1.709, 9.483, 20.145], [-0.681, 6.536, 20.079], [2.399, 7.623, 20.126], [-4.451, 8.592, 20.121], [-3.422, 5.606, 20.085], [-2.466, 2.732, 20.094], [0.29, 3.659, 20.064], [-6.602, 4.627, 20.124], [-2.581, 7.541, 22.045], [-1.575, 4.639, 22.02], [1.352, 5.593, 21.969], [-5.504, 6.583, 21.949], [-4.522, 3.659, 21.97], [0.369, 8.552, 21.954], [-0.604, 1.734, 22.05], [-3.558, 10.528, 22.039], [-1.612, 9.563, 23.868], [-0.543, 6.576, 23.874], [2.336, 7.528, 23.888], [-4.578, 8.526, 23.933], [-3.631, 5.623, 23.916], [-2.591, 2.674, 23.865], [0.458, 3.667, 23.928], [-6.453, 4.664, 23.925], [-2.463, 7.595, 25.762], [-1.6, 4.635, 25.686], [1.361, 5.706, 25.872], [-5.526, 6.611, 25.912], [-4.511, 3.582, 25.763], [0.369, 8.557, 25.662], [-0.673, 1.638, 25.789], [-3.562, 10.498, 25.851]]}}], "notes_on_the_results": {"notes": ["at electron barriers under 0.13 eV the Fermi level is inside r²SCAN's own conduction band, whose electrons may hold the barrier up", "in all of its cells the two crystals have mixed, so the interface isn't abrupt: the barrier there is that of the mixed layer found, and not of the contact's own crystal and face, and the interface energy includes the heat of that reaction, as far as this thin cell and short search let it go", "the search could add or remove atoms at the chemical potentials given, as if from a reservoir, and the interface energy includes what that gained; had the two crystals been their only source, with pure elements left over, the same cells would give 0.23 J/m², or less if those elements reacted in turn"]}, "run_times": ["structure search with the learned potential PET-MAD, 6 runs (117 to 173 atoms): 341 to 986 s each on 16 vCPUs (AMD EPYC, Intel Xeon).", "r²SCAN relaxation in our DFT code, 4 runs (140 to 173 atoms): 267 to 673 s each on 16 vCPUs (Intel Xeon).", "r²SCAN single point in our DFT code (140 atoms): 567 s on 16 vCPUs (AMD EPYC).", "r²SCAN single point in our DFT code (173 atoms): 148 s on 16 vCPUs (AMD EPYC).", "r²SCAN single point in our DFT code, 2 runs (167 to 173 atoms): 175 to 180 s each on 60 vCPUs (Intel Xeon)."]}